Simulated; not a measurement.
{"formula": "TlTe", "space_group": "I4/mcm", "property": "relaxed structure and formation energy", "method": {"name": "r²SCAN+rVV10", "program": "our DFT code"}, "notes": ["A learned potential took the relaxation's first steps, and DFT finished it. No distortion of lower symmetry was looked for, except any that an order of spins or orbitals brings, so the crystal may be unstable against one.", "The values with spin–orbit coupling rest on a further run, with no atom moved. All the others leave it out. In our tests on six compounds, our DFT code and VASP differed by 0.01 eV per atom on average in the coupling's effect on the formation energy.", "The hull is built from a list of measured and predicted phases of these elements, in the same method. Most of those were relaxed by a learned potential and then loosely by DFT, which in a few left the potential's cell as it was.", "Without spin–orbit coupling, which lowers free atoms of Tl, Pb, Bi and Po, the cohesive energy is too high.", "The states at the Fermi level are averaged over about 0.1 eV.", "A label such as Te1 counts that element's sites, in the structure's order.", "The formation energy is relative to hcp Tl and trigonal Te."], "values": {"formation_energy_eV_per_atom": -0.276, "energy_above_hull_meV_per_atom": 0, "cohesive_energy_eV_per_atom": 2.7, "band_gap_eV": 0.0, "states_at_fermi_level_per_eV_per_atom": 0.29, "unenhanced_sommerfeld_coefficient_mJ_per_K2_per_mol_of_atoms": 0.68, "density_g_per_cm3": 8.46, "volume_Å3_per_atom": 32.59, "magnetic_order": "none", "formation_energy_with_spin_orbit_eV_per_atom": -0.224, "band_gap_with_spin_orbit_eV": 0.0, "states_at_fermi_level_with_spin_orbit_per_eV_per_atom": 0.27, "dimensions_of_bonding": 3, "is_polar": false, "nearest_neighbours_Å": {"Te–Te": 3.01, "Tl–Te": 3.44}, "neighbours": {"Tl": "7 Te at 3.44 to 3.66 Å and 3 Tl (1 at 3.50 and 2 at 3.72 Å)", "Te1": "2 Te at 3.09 Å (180° apart) and 8 Tl at 3.52 Å", "Te2": "4 Te (2 at 3.01 and 2 at 3.09 Å) and 4 Tl at 3.66 Å", "Te3": "1 Te at 3.01 Å and 8 Tl (2 at 3.44, 2 at 3.46 and 4 at 3.55 Å)"}, "lowest_mixture_of_other_formulas": [{"formula": "Tl2Te3", "space_group": "C2/c", "share_of_atoms": 0.556, "formation_energy_eV_per_atom": -0.224, "structure_is_from": "the Materials Project"}, {"formula": "Tl5Te3", "space_group": "I4/mcm", "share_of_atoms": 0.444, "formation_energy_eV_per_atom": -0.338, "structure_is_from": "the Materials Project"}], "energy_above_that_mixture_meV_per_atom": -2}, "measured": ["Measured at an unlisted temperature: a = 12.953 Å and c = 6.173 Å (Stöwe, Journal of Solid State Chemistry 149, 123, 2000; COD 1521987). The relaxed volume is 0.7% larger. In the measured cell, the relaxed fractional coordinates put every atom within 0.02 Å of its measured place.", "The measured enthalpy of formation is −0.233 eV per atom, at 298 K, by electromotive force measurements, taken here to be of the form with space group I4/mcm (quoted by Imamaliyeva et al., Bulletin of the University of Karaganda – Chemistry, 2021).", "A measured enthalpy of formation is usually for about 298 K, and from the elements in their standard states. It includes zero-point motion and the heat that the compound and its elements take up from 0 K, which a calculated formation energy leaves out.", "Measured: density 8.42 g/cm³ (tetragonal).", "Measured: formation enthalpy -45 kJ/mol (at 298 K, by electromotive force measurements).", "Measured: formation enthalpy -45 kJ/mol, or -0.233 eV per atom (at 298 K, by electromotive force measurements).", "Measured: volume 32.37 Å³/atom (diffraction)."], "structure": {"cell": {"a": 13, "c": 6.171}, "sites": [["Tl", "16k", 0.0801, 0.2297, 0], ["Te", "4a", 0, 0, 0.25], ["Te", "4d", 0, 0.5, 0], ["Te", "8h", 0.1638, 0.6638, 0]], "relaxed_in": "r²SCAN+rVV10", "before_relaxation": {"source": "a measured one from the Crystallography Open Database", "space_group": "I4/mcm", "cell": {"a": 12.953, "c": 6.173}, "sites": [["Tl", "16k", 0.0796, 0.2292, 0], ["Te", "4a", 0, 0, 0.25], ["Te", "4d", 0, 0.5, 0], ["Te", "8h", 0.1646, 0.6646, 0]]}}, "notes_on_the_results": {"notes": ["Through its 7 Te, Tl shares faces with 7 Tl, edges with 4 Tl, and corners with 15 Tl.", "Another structure of this formula, a measured one (COD 1521988) in space group P4_2/nmc, is level with the crystal, and has nearly the same volume.", "The relaxed crystal is itself among the listed phases, one from the Materials Project, and the Materials Project or the COD lists a sample in its space group.", "No moments survive from a start with parallel spins.", "It has no gap, as the valence and conduction bands overlap, by at least 0.57 eV.", "With spin–orbit coupling it has no gap, as the valence and conduction bands overlap by at least 0.53 eV. Without it there is none, as they overlap by at least 0.57 eV. The two overlaps come from different k-points, so a change in them needn't all be the coupling's."], "on_the_method": {"known_error": "On compounds with a large volume per atom in our tests, it missed measured formation enthalpies by 0.06 eV per atom and volumes by 1.7% on average. Its competing phases and elements may have used any of our builds. Put on one zero, their energies agreed within 0.13 meV per atom in nine of ten, but about one magnetic run in fifty ended in another state."}}, "run_times": {"relaxation_and_ground_state": ["Our DFT code, r²SCAN+rVV10 single point, 2 runs (16 atoms): 15 s (81 k-points, light settings) and 22 s (24 k-points, spin-polarised) on 4 vCPUs (AMD EPYC).", "Our DFT code, r²SCAN+rVV10 single point (16 atoms, 81 k-points, spin-polarised, light settings): 10 s on 16 vCPUs (AMD EPYC).", "Our DFT code, r²SCAN+rVV10 relaxation, 2 runs (16 atoms): 16 s (81 k-points, 6 steps) and 18 s (180 k-points, 4 steps) on 16 vCPUs (AMD EPYC).", "Our DFT code, r²SCAN+rVV10 single point with band energies, 4 runs (16 atoms, 81 k-points): from 11 s (bands at 15 k-points) to 32 s (bands at 162 k-points) on 16 vCPUs (AMD EPYC), summing to 82 s.", "Our DFT code, r²SCAN+rVV10 single point with density of states (16 atoms, 45 k-points, 360-point k-mesh for the density of states): 12 s on 16 vCPUs (AMD EPYC).", "Our DFT code, r²SCAN+rVV10+SOC single point with density of states (16 atoms, 45 k-points, 360-point k-mesh for the density of states): 32 s on 16 vCPUs (AMD EPYC).", "Our DFT code, r²SCAN+rVV10+SOC single point with band energies (16 atoms, 45 k-points, bands at 10 k-points): 22 s on 16 vCPUs (AMD EPYC).", "Together these used 54 vCPU-minutes."]}}